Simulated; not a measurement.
{"formula": "Mg5AuZn2", "space_group": "I4/mcm", "property": "Mössbauer parameters", "of": {"nucleus": "197Au"}, "method": {"name": "r²SCAN", "program": "dft", "known_error": "Those of linear gold(I) were 11 to 38% too small, and those of square-planar gold(III) up to 1.9 mm/s off, most of all where the measured one is near zero."}, "notes": ["Spin–orbit coupling is left out, which can move the gradients at and beside Au. In our tests it moved some heavy elements' by next to nothing, and Bi's in Bi₂Se₃ by over half.", "The line was fitted to shifts from −1.47 to +2.45 mm/s, so one outside that range may be further off."], "values": {"sites": {"Au": {"isomer_shift_mm_per_s": null, "quadrupole_splitting_mm_per_s": 0.96, "Vzz_1e21_V_per_m2": 9.06, "asymmetry": 0, "Vzz_axis": "along c (towards a neighbouring Mg)"}}}, "structure": {"cell": {"a": 6.953, "c": 12.6}, "sites": [["Mg", "4c", 0, 0, 0], ["Mg", "16l", 0.1701, 0.6701, 0.1509], ["Au", "4a", 0, 0, 0.25], ["Zn", "8h", 0.3751, 0.8751, 0]], "relaxed_in": "r²SCAN", "starting_structure": "a calculated one from the Alexandria database"}, "ground_state": {"method": "r²SCAN", "program": "dft", "energy_above_hull_meV_per_atom": 56, "magnetic_order": "none"}, "notes_on_the_results": {"notes": ["The parameters are for atoms at rest. Velocities are for the γ ray of 77.3 keV. The splitting has the sign of eQVzz, for the ground level's tabulated quadrupole moment Q of +547 mb (Stone, IAEA, INDC(NDS)-0833, 2021).", "At Au the isomer shift comes out as +5.18 mm/s.", "By Löwdin's projections in the DFT code, Au's d orbitals hold 9.83 electrons, and dxy + dx²−y² − (dxz + dyz)/2 − dz² is −0.01, with z along the axis of Vzz. These counts move charge from anions to cations, so they compare only between sites with like neighbours, and to about 0.03 electron. A positive imbalance makes Vzz more positive, but uneven p orbitals, which aren't counted, often outweigh it.", "The isomer shift is against a source in Pt, from the density at the nucleus by a straight line that is fitted to the measured shifts of 12 sites. It misses those by nearly a fifth of their range, so the shift isn't given as a value."]}, "run_times": {"this_property": ["r²SCAN single point with electric field gradients (16 atoms, 600 k-points): 52 s on 4 vCPUs (Intel Xeon).", "r²SCAN single point with electric field gradients on a coarser k-mesh as a check (16 atoms, 288 k-points): 28 s on 4 vCPUs (Intel Xeon).", "r²SCAN single point (16 atoms, 288 k-points): 44 s on 4 vCPUs (AMD EPYC).", "Together these used 8.3 vCPU-minutes."]}}